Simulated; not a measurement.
{"formula": "Mg5Zr3", "space_group": "P4/mmm", "property": "relaxed structure and formation energy", "method": {"name": "r²SCAN", "program": "dft", "known_error": "On alloys and other crystals with few anions or none in our tests, it missed measured formation enthalpies by 0.05 eV per atom and volumes by 1.5% on average. Its competing phases and elements may have used one too. Put on one zero, their energies agreed within 0.13 meV per atom in nine of ten, but about one magnetic run in fifty ended in another state."}, "notes": ["A learned potential took the relaxation's first steps, and DFT finished it. No distortion of lower symmetry was looked for, except any that an order of spins or orbitals brings, so the crystal may be unstable against one.", "The hull is built from a list of measured and predicted phases of these elements, in the same method. Most of those were relaxed by a learned potential and then loosely by DFT, which in a few left the potential's cell as it was.", "In our tests the cohesive energies of 22 transition metals missed by 0.4 eV per atom on average, and a compound carries its elements' errors in proportion.", "The states at the Fermi level are averaged over about 0.1 eV.", "A label such as Mg1 counts that element's sites, in the structure's order.", "The formation energy is relative to hcp Mg and ω-Zr (lower in r²SCAN than its usual form).", "Our list of phases has no other structure of this formula, so none was compared."], "values": {"formation_energy_eV_per_atom": 0.002, "energy_above_hull_meV_per_atom": 19, "cohesive_energy_eV_per_atom": 3.2, "band_gap_eV": 0.0, "states_at_fermi_level_per_eV_per_atom": 0.48, "unenhanced_sommerfeld_coefficient_mJ_per_K2_per_mol_of_atoms": 1.14, "density_g_per_cm3": 3.62, "volume_Å3_per_atom": 22.68, "magnetic_order": "none", "dimensions_of_bonding": 3, "is_polar": false, "nearest_neighbours_Å": {"Mg–Mg": 3.11, "Zr–Zr": 3.18}, "neighbours": {"Mg1": "12 Mg (8 at 3.11 and 4 at 3.21 Å) [cuboctahedron]", "Mg2": "8 Mg (4 at 3.13 and 4 at 3.21 Å) and 4 Zr at 3.23 Å [cuboctahedron]", "Mg3": "12 Mg (4 at 3.11, 4 at 3.13 and 4 at 3.21 Å) [cuboctahedron]", "Zr1": "12 Zr (8 at 3.18 and 4 at 3.21 Å) [cuboctahedron]", "Zr2": "8 Zr (4 at 3.18 and 4 at 3.21 Å) and 4 Mg at 3.23 Å [cuboctahedron]"}, "lowest_mixture_of_other_formulas": [{"formula": "MgZr", "space_group": "P4/nmm", "share_of_atoms": 0.75, "formation_energy_eV_per_atom": -0.023, "structure_is_from": "OQMD"}, {"formula": "Mg", "share_of_atoms": 0.25}], "energy_above_that_mixture_meV_per_atom": 19}, "structure": {"cell": {"a": 3.209, "c": 17.62}, "sites": [["Mg", "1a", 0, 0, 0], ["Mg", "2g", 0, 0, 0.2427], ["Mg", "2h", 0.5, 0.5, 0.1206], ["Zr", "1b", 0, 0, 0.5], ["Zr", "2h", 0.5, 0.5, 0.3732]], "relaxed_in": "r²SCAN", "before_relaxation": {"source": "a calculated one from the Alexandria database", "space_group": "P4/mmm", "cell": {"a": 3.218, "c": 17.608}, "sites": [["Mg", "1a", 0, 0, 0], ["Mg", "2g", 0, 0, 0.2432], ["Mg", "2h", 0.5, 0.5, 0.1204], ["Zr", "1b", 0, 0, 0.5], ["Zr", "2h", 0.5, 0.5, 0.3734]]}}, "notes_on_the_results": {"notes": ["No lower state came from starting with parallel or opposed spins."]}, "run_times": {"relaxation_and_ground_state": ["The learned potential PET-MAD, first guess at the structure, which DFT may not use (8 atoms): 12 s on 4 vCPUs (AMD EPYC).", "r²SCAN single point, 10 runs: from 6 s (8 atoms, 196 k-points, light settings) to 21 s (8 atoms, 196 k-points, spin-polarised, light settings) on 4 vCPUs, summing to 1.7 min.", "r²SCAN single point, 3 runs (16 atoms, spin-polarised, light settings): from 8 s (100 k-points) to 14 s (128 k-points) on 16 vCPUs (AMD EPYC), summing to 35 s.", "r²SCAN relaxation, 2 runs (8 atoms, 6 steps): 10 s (196 k-points) and 26 s (484 k-points) on 4 vCPUs.", "r²SCAN single point with band energies (8 atoms, 288 k-points, bands at 145 k-points): 29 s on 4 vCPUs (Intel Xeon Platinum 8259CL).", "Together these used 21 vCPU-minutes."]}}